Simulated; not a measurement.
{"formula": "Mg8InAl2", "space_group": "Imm2", "property": "plasma frequency and Fermi velocity", "method": {"name": "r²SCAN", "program": "The DFT code and BoltzTraP2 26.3.1", "known_error": "In our tests on 28 metals, its plasma frequencies missed the measured ones by 13% in the median and were mostly too high, most of all in the magnets Fe and FeSn, at 1.7 and 2.6 times the measured."}, "notes": ["BoltzTraP2 interpolated the bands from 2428 irreducible k-points. The sums over the Fermi surface are at 300 K, without spin–orbit coupling. The plasma frequency is Drude's, unscreened. All electrons are taken to have one mean free path λ, which isn't calculated. Correlations that make electrons heavier are left out."], "values": {"plasma_frequency_eV": 5.73, "rms_fermi_velocity_1e5_m_per_s": 8.66, "resistivity_times_mean_free_path_1e-16_ohm_m2": 13.7, "lowest_plasma_frequency_eV": 5.56, "highest_plasma_frequency_eV": 5.85, "resistivity_times_mean_free_path_along_best_axis_1e-16_ohm_m2": 13.0, "resistivity_times_mean_free_path_along_worst_axis_1e-16_ohm_m2": 14.7}, "structure": {"cell": {"a": 4.764, "b": 14.191, "c": 7.07}, "sites": [["Mg", "2a", 0, 0, 0], ["Mg", "2b", 0, 0.5, 0.2003], ["Mg", "4d", 0, 0.1628, 0.6854], ["Mg", "4d", 0, 0.2022, 0.1457], ["Mg", "4d", 0, 0.3749, 0.8527], ["In", "2a", 0, 0, 0.4194], ["Al", "4d", 0, 0.3406, 0.4424]], "relaxed_in": "r²SCAN", "starting_structure": "a calculated one from the Alexandria database"}, "ground_state": {"method": "r²SCAN", "program": "dft", "energy_above_hull_meV_per_atom": 52, "magnetic_order": "none"}, "notes_on_the_results": {"notes": ["The plasma frequency is 5.85 eV along c, 5.77 along a and 5.56 along b, with a root mean square of 5.73. On their own k-mesh, these sums have 0.36 states per eV and atom at the Fermi level.", "The resistivity times λ is 13.0 × 10⁻¹⁶ Ω m² along c, 13.5 along a and 14.7 along b, with a harmonic mean of 13.7."]}, "run_times": {"this_property": ["r²SCAN single point with band energies, 10 runs (11 atoms, 192 k-points): from 14 s (bands at 65 k-points) to 64 s (bands at 1,214 k-points) on 16 vCPUs (Intel Xeon), summing to 6.5 min.", "BoltzTraP2, band interpolation and Boltzmann transport, 5 runs (11 atoms, 8 bands): from 9 s (65 irreducible k-points) to 34 s (2,428 irreducible k-points) on 4 vCPUs (AMD EPYC), summing to 75 s.", "Together these used 1.8 vCPU-hours."]}}